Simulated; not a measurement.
{"material": "amorphous SiO₂/largely crystalline HfO₂ with an oxide layer of 75% Na and 25% Ga", "family": "dipole layers between amorphous silica and largely crystalline hafnia", "design": {"dopant": "Ga", "codopant": "Na", "share": 75}, "added_cations_1e14_per_cm2": {"Ga": 1.81, "Na": 5.44}, "method": "Learned potentials made this structure. NEP89 quenched the two films, and PET-MAD relaxed them, and then, with every mass set to 25 u, melted the middle of the stack at 5000 K, held it at 3200 K for 4.5 ps, cooled it to 1400 K in 9 ps and then to 100 K, and relaxed it. r²SCAN at 500 eV (PAW, Γ point, dipole correction) then relaxed it for up to 12 steps, towards 0.12 eV/Å. Atoms tagged 0 stayed where the potentials put them, and those tagged 2 moved as one body. The undoped stacks' and crystalline oxides' values were calculated beforehand in the DFT code, with the same PAW files. A threshold shift is the vacuum step of a blank, which is the same stack with a layer of HfO₂, less this stack's.", "check_against_measurements": "This method missed its check: for six elements, differences between mean shifts were 0.32 V off, where 0.25 was allowed and predicting no change gives 0.44. That supports a large change's direction, and not its size. The other quantities are unchecked. No measured shift was compared for Ga. No measured shift was compared for Na.", "limits": "There is no silicon channel, gate metal or fixed charge, and the layer was put at the interface by hand. The potentials have no explicit long-range electrostatics. PET-MAD's energies favour large dipoles more than r²SCAN's do, so it probably exaggerates differences between layers. The slab's free faces can set its gap. The melt's height is fixed by an assumed volume for each oxide, which the added thickness mostly repeats.", "note": "This is one small glass. Its step scatters from glass to glass by 0.6 to 1.2 V, depending on the layer, so only the mean of many is a prediction. A state's shares are as the DFT code divides it among the atoms, and another division would give other shares.", "zero_of_the_shifts": "The blank only adds HfO₂ to HfO₂, which should shift nothing, yet its vacuum step lies 0.26 ± 0.05 V from that of the stack with no layer, for an unknown cause. So the zero of these shifts is unsure by about that much, and those from the blank were mostly more negative than the measured ones.", "threshold_shift_of_all_cells_V": {"mean": -1.174, "standard_error": 0.081, "cells": 125, "mean_from_the_stack_with_no_layer": -0.91}, "r2SCAN": {"vacuum_step_hafnia_less_silica_eV": -0.486, "slab_gap_eV": 3.954, "highest_filled_state_shares": {"O": 0.95, "Si": 0.0, "Hf": 0.05, "Na": 0.0, "Ga": 0.0}, "lowest_empty_state_shares": {"O": 0.53, "Si": 0.05, "Hf": 0.31, "Na": 0.08, "Ga": 0.04}, "threshold_shift_V": -0.512, "largest_force_left_eV_per_angstrom": 0.056, "dopants": {"Ga": {"effective_coordination_number": 3.9, "oxygen_bond_angstrom": 1.851, "share_of_its_oxygens_on_Si": 0.0, "share_of_its_oxygens_on_Hf": 1.0}, "Na": {"effective_coordination_number": 3.7, "oxygen_bond_angstrom": 2.414, "share_of_its_oxygens_on_Si": 0.43, "share_of_its_oxygens_on_Hf": 0.67}}, "Si_O_Si_bridges": 44, "oxygens_on_one_Si": 8, "O_O_bonds": 0}, "structure_from_the_learned_potentials": {"cell_angstrom": [10.5, 10.5, 29.0], "elements": "O O Si Si Si Si O Si O O O Si O O O O O O O O Si Si Si Si O O O O O O O Si O O O O O O Si O Si O O O Si Si Si Si O O Si Si Si O O O Si O O O O O O Si Si Si O O O O O O Hf O O O Hf O Hf O O Hf Hf O Hf O O O O Hf O Hf Hf O O O O O O O O O O O O O O O O Hf O O Hf Hf O Hf O O O O Hf Hf Hf O Hf Hf Hf Hf O O O O O O Hf O O O O Hf Hf O O Hf O Na Ga Na O Na Ga O O Na Na O Na O", "tags": "01000011111001110101001001000010001001101101101111101111101100010011000011211122222122212221112211222121211111121222211212121221121122211211212111111111111111", "positions_angstrom": [[1.488, 1.186, 7.263], [3.567, 1.336, 10.37], [5.208, 3.607, 6.608], [2.001, 6.512, 8.828], [0.108, 1.765, 7.958], [2.524, 10.424, 7.038], [9.523, 2.424, 11.498], [6.417, 1.796, 14.101], [3.305, 2.626, 12.639], [3.407, 10.342, 12.533], [7.441, 5.03, 17.55], [10.142, 4.735, 8.258], [2.964, 9.984, 8.556], [8.966, 7.86, 10.604], [4.752, 9.52, 10.459], [7.395, 0.467, 14.028], [0.076, 7.246, 5.464], [8.293, 8.585, 13.319], [6.92, 10.474, 6.476], [5.715, 9.291, 13.056], [5.449, 0.636, 6.81], [6.545, 5.991, 6.749], [3.876, 4.111, 13.032], [3.738, 6.014, 6.472], [5.057, 3.62, 8.224], [6.352, 3.629, 10.276], [7.717, 6.801, 5.993], [5.443, 2.107, 6.131], [2.614, 6.814, 5.64], [1.752, 9.341, 6.106], [2.363, 6.961, 10.335], [5.653, 4.68, 9.287], [9.348, 0.839, 7.449], [1.266, 7.563, 7.832], [6.356, 2.121, 12.48], [9.539, 5.99, 7.437], [3.376, 6.123, 8.057], [4.081, 7.626, 12.095], [9.416, 4.068, 11.194], [9.103, 8.836, 6.579], [4.475, 9.205, 12.018], [0.518, 1.882, 9.493], [10.342, 3.314, 7.478], [9.844, 10.362, 10.506], [6.56, 3.592, 11.865], [9.23, 7.217, 6.393], [2.899, 1.253, 11.851], [7.281, 9.771, 12.91], [4.713, 5.624, 10.279], [9.218, 4.376, 9.586], [10.486, 1.28, 10.877], [4.172, 0.146, 9.435], [3.607, 6.349, 11.213], [7.976, 4.353, 12.019], [7.07, 3.076, 14.832], [8.376, 6.18, 14.258], [8.857, 7.704, 14.591], [7.96, 9.428, 8.673], [1.282, 1.165, 11.868], [7.491, 10.015, 11.328], [6.523, 4.466, 6.182], [3.907, 4.44, 6.044], [3.986, 0.092, 6.29], [8.563, 9.328, 10.232], [1.427, 7.761, 6.216], [8.323, 10.082, 7.247], [5.418, 4.457, 12.641], [3.016, 5.256, 12.26], [5.176, 6.732, 6.282], [1.083, 5.178, 8.868], [6.45, 5.825, 8.4], [5.37, 0.556, 8.429], [7.803, 4.768, 15.538], [1.701, 5.684, 16.146], [7.532, 4.233, 21.714], [1.638, 2.72, 15.756], [3.749, 5.949, 16.026], [10.033, 6.75, 17.344], [7.532, 8.014, 23.093], [0.537, 6.767, 21.511], [4.032, 4.239, 21.723], [5.782, 5.35, 21.997], [4.03, 8.017, 23.098], [5.819, 5.981, 15.78], [5.782, 0.105, 22.005], [0.532, 4.238, 21.723], [9.282, 1.468, 23.486], [9.382, 0.189, 19.954], [2.281, 1.473, 23.493], [4.032, 2.769, 23.117], [5.782, 1.47, 23.483], [0.591, 9.771, 19.031], [7.548, 4.22, 19.376], [0.593, 4.275, 18.36], [2.282, 9.165, 23.53], [2.282, 3.917, 23.536], [7.912, 0.01, 17.704], [9.59, 3.963, 15.726], [9.278, 3.913, 23.535], [0.535, 9.492, 21.713], [4.024, 1.52, 21.53], [5.694, 0.202, 19.859], [2.28, 6.723, 23.476], [1.657, 7.983, 18.487], [7.53, 1.515, 21.528], [5.722, 5.115, 19.857], [0.03, 9.448, 17.089], [2.821, 2.865, 19.505], [8.921, 2.708, 19.333], [3.57, 2.496, 16.01], [9.749, 8.213, 19.42], [4.02, 6.768, 21.512], [8.516, 8.58, 17.772], [0.534, 8.015, 23.098], [5.784, 9.161, 23.525], [2.282, 0.111, 22.011], [7.532, 9.488, 21.707], [2.458, 10.438, 19.846], [4.972, 1.514, 14.78], [4.03, 9.492, 21.713], [1.065, 7.742, 16.388], [0.532, 2.768, 23.118], [3.96, 1.176, 19.322], [9.283, 6.718, 23.465], [0.496, 2.665, 19.532], [9.282, 5.349, 21.997], [2.282, 5.355, 22.002], [3.839, 4.643, 19.189], [3.075, 7.812, 15.767], [5.785, 3.915, 23.536], [6.799, 7.845, 18.378], [9.214, 5.356, 19.924], [5.78, 6.721, 23.464], [0.534, 1.52, 21.53], [7.532, 2.766, 23.114], [2.253, 5.587, 19.888], [6.302, 2.63, 18.992], [9.281, 9.158, 23.523], [3.722, 4.279, 14.62], [7.552, 1.039, 19.335], [9.283, 0.105, 22.006], [4.262, 6.368, 17.989], [7.53, 6.762, 21.509], [0.324, 6.449, 19.207], [3.86, 1.046, 17.345], [7.732, 6.648, 11.986], [6.115, 6.43, 17.593], [3.764, 8.055, 19.6], [3.892, 4.027, 17.219], [9.822, 1.08, 16.442], [0.706, 4.176, 16.54], [10.469, 7.831, 14.655], [0.695, 1.251, 18.31], [0.574, 3.691, 13.686], [0.272, 7.134, 11.765], [8.065, 8.217, 15.874], [4.706, 9.688, 15.647], [0.018, 4.908, 11.915]]}, "structure_after_r2SCAN": {"cell_angstrom": [10.5, 10.5, 29.0], "elements": "O O Si Si Si Si O Si O O O Si O O O O O O O O Si Si Si Si O O O O O O O Si O O O O O O Si O Si O O O Si Si Si Si O O Si Si Si O O O Si O O O O O O Si Si Si O O O O O O Hf O O O Hf O Hf O O Hf Hf O Hf O O O O Hf O Hf Hf O O O O O O O O O O O O O O O O Hf O O Hf Hf O Hf O O O O Hf Hf Hf O Hf Hf Hf Hf O O O O O O Hf O O O O Hf Hf O O Hf O Na Ga Na O Na Ga O O Na Na O Na O", "tags": "01000011111001110101001001000010001001101101101111101111101100010011000011211122222122212221112211222121211111121222211212121221121122211211212111111111111111", "positions_angstrom": [[1.488, 1.186, 7.263], [3.573, 1.334, 10.364], [5.208, 3.607, 6.608], [2.001, 6.512, 8.828], [0.108, 1.765, 7.958], [2.524, 10.424, 7.038], [9.508, 2.315, 11.464], [6.57, 1.707, 14.02], [3.326, 2.596, 12.636], [3.477, 10.329, 12.534], [7.74, 4.8, 17.505], [10.142, 4.735, 8.258], [2.964, 9.984, 8.556], [9.045, 7.762, 10.521], [4.776, 9.52, 10.446], [7.542, 0.378, 13.949], [0.076, 7.246, 5.464], [8.405, 8.465, 13.318], [6.92, 10.474, 6.476], [5.805, 9.214, 13.019], [5.449, 0.636, 6.81], [6.545, 5.991, 6.749], [3.947, 4.06, 13.036], [3.738, 6.014, 6.472], [5.057, 3.62, 8.224], [6.396, 3.624, 10.236], [7.717, 6.801, 5.993], [5.443, 2.107, 6.131], [2.614, 6.814, 5.64], [1.752, 9.341, 6.106], [2.364, 6.918, 10.348], [5.653, 4.68, 9.287], [9.348, 0.839, 7.449], [1.266, 7.563, 7.832], [6.448, 2.04, 12.402], [9.539, 5.99, 7.437], [3.376, 6.123, 8.057], [4.102, 7.62, 12.072], [9.465, 3.97, 11.183], [9.103, 8.836, 6.579], [4.536, 9.185, 12.009], [0.528, 1.86, 9.488], [10.342, 3.314, 7.478], [9.918, 10.275, 10.462], [6.623, 3.529, 11.821], [9.23, 7.217, 6.393], [2.933, 1.224, 11.854], [7.39, 9.646, 12.89], [4.717, 5.607, 10.278], [9.241, 4.345, 9.59], [10.516, 1.205, 10.856], [4.172, 0.146, 9.435], [3.621, 6.326, 11.228], [8.035, 4.289, 11.994], [7.267, 2.969, 14.734], [8.584, 6.046, 14.178], [9.052, 7.562, 14.555], [7.96, 9.428, 8.673], [1.312, 1.116, 11.859], [7.58, 9.889, 11.31], [6.523, 4.466, 6.182], [3.907, 4.44, 6.044], [3.986, 0.092, 6.29], [8.633, 9.243, 10.195], [1.427, 7.761, 6.216], [8.323, 10.082, 7.247], [5.478, 4.376, 12.596], [3.084, 5.234, 12.302], [5.176, 6.732, 6.282], [1.083, 5.178, 8.868], [6.45, 5.825, 8.4], [5.37, 0.556, 8.429], [8.027, 4.632, 15.473], [1.962, 5.512, 16.15], [7.864, 3.97, 21.671], [1.845, 2.528, 15.714], [4.013, 5.79, 16.045], [10.299, 6.544, 17.3], [7.865, 7.75, 23.05], [0.87, 6.504, 21.468], [4.365, 3.975, 21.68], [6.115, 5.086, 21.954], [4.363, 7.753, 23.056], [6.087, 5.792, 15.776], [6.115, -0.158, 21.962], [0.865, 3.974, 21.68], [9.614, 1.205, 23.442], [9.692, -0.079, 19.905], [2.614, 1.209, 23.45], [4.364, 2.505, 23.074], [6.115, 1.207, 23.44], [0.916, 9.532, 19.012], [7.878, 3.976, 19.331], [0.896, 4.038, 18.3], [2.615, 8.902, 23.487], [2.615, 3.654, 23.493], [8.214, -0.228, 17.675], [9.822, 3.826, 15.645], [9.611, 3.65, 23.492], [0.868, 9.228, 21.67], [4.357, 1.256, 21.487], [6.013, -0.043, 19.815], [2.613, 6.459, 23.433], [1.958, 7.737, 18.42], [7.863, 1.252, 21.485], [6.06, 4.873, 19.812], [0.323, 9.24, 17.074], [3.148, 2.624, 19.494], [9.245, 2.46, 19.295], [3.773, 2.326, 16.0], [10.08, 7.961, 19.406], [4.353, 6.504, 21.47], [8.812, 8.343, 17.783], [0.867, 7.752, 23.055], [6.117, 8.898, 23.482], [2.615, -0.152, 21.968], [7.865, 9.224, 21.664], [2.81, 10.172, 19.798], [5.141, 1.416, 14.711], [4.363, 9.229, 21.67], [1.311, 7.548, 16.334], [0.865, 2.505, 23.074], [4.287, 0.938, 19.282], [9.616, 6.455, 23.422], [0.823, 2.452, 19.51], [9.615, 5.085, 21.954], [2.614, 5.092, 21.959], [4.158, 4.408, 19.179], [3.334, 7.641, 15.74], [6.118, 3.651, 23.493], [7.117, 7.593, 18.403], [9.548, 5.098, 19.878], [6.113, 6.458, 23.42], [0.866, 1.257, 21.487], [7.865, 2.503, 23.07], [2.562, 5.335, 19.844], [6.614, 2.388, 18.948], [9.614, 8.895, 23.48], [3.893, 4.166, 14.628], [7.868, 0.802, 19.301], [9.616, -0.158, 21.963], [4.56, 6.158, 18.0], [7.863, 6.498, 21.466], [0.647, 6.206, 19.164], [4.12, 0.848, 17.293], [7.791, 6.578, 11.956], [6.411, 6.192, 17.609], [4.071, 7.834, 19.572], [4.147, 3.828, 17.203], [10.134, 0.868, 16.476], [0.934, 4.008, 16.48], [10.668, 7.691, 14.589], [1.027, 1.022, 18.318], [0.642, 3.389, 13.638], [0.306, 6.975, 11.824], [8.312, 8.02, 15.884], [4.85, 9.566, 15.706], [0.125, 4.728, 11.903]]}, "run_times": ["melt and quench of 2 cells with the learned potential PET-MAD, 64 runs (158 atoms): 2,685 to 6,241 s each on 4 vCPUs (AMD EPYC, Intel Xeon).", "r²SCAN relaxation, 125 runs (158 atoms): 138 to 780 s each on 16 vCPUs (AMD EPYC, Intel Xeon).", "HSE06 single point, 4 runs (158 atoms): 514 to 1,085 s each on 16 vCPUs (AMD EPYC, Intel Xeon)."]}